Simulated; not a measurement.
{"formula": "TiO2", "space_group": "P2_1/c", "property": "lattice thermal conductivity", "of": {"temperature_K": 600}, "method": {"name": "the phonons' Boltzmann equation with three-phonon, four-phonon and isotope scattering, and wave-like tunnelling between branches, on forces from r²SCAN", "program": "The DFT code, phono3py 4.13 and FourPhonon 1.3, with our own scripts for the force constants", "known_error": "In our test of r²SCAN near 300 K on 7 crystals with such strongly damped phonons, it was typically a factor of 1.4 from the measured value, and mostly too low."}, "notes": ["The conductivity is a mean over directions, for the perfect lattice as it is at 0 K, whether or not that survives to this temperature.", "The force constants were fitted to the forces in 118 randomly displaced supercells, with Born charges found by perturbation theory with r²SCAN.", "The strongest bonds set the cubic forces' share, which says little of a loosely held atom.", "The carriers' medians are weighted by the heat that each mode carries, and that of the free path needn't be the product of the other two. These medians follow whichever modes still carry the heat, so more scattering can raise them.", "Branches are counted from the lowest at each wavevector.", "The phonons' mesh has 729 wavevectors, and a listed mode's share of the heat is that of all its equivalent wavevectors together. The modes nearest Γ also stand for the longer waves that the mesh misses, so their shares, and those of the lowest frequencies, depend on the mesh.", "Tunnelling between branches is in the conductivity, and is left out of the shares of the heat and of the medians.", "The grains' walls are taken to scatter every phonon. The values by axis within one grain have the bulk crystal's tunnelling.", "An element's sites are numbered in the order in which the structure lists them.", "Wavevectors q are in the reciprocal axes of the conventional cell.", "The remaining notes are on the crystal's structure and ground state.", "The gap in r²SCAN is typically 20 to 30% too narrow, by our tests."], "caution": "Some of these results are doubtful; see the notes after them.", "structure": {"cell": {"a": 4.804, "b": 4.866, "c": 5.04, "beta": 99.87}, "sites": [["Ti", "4e", 0.223, 0.0545, 0.2855], ["O", "4e", 0.0537, 0.742, 0.5366], ["O", "4e", 0.4365, 0.1777, 0.6477]], "relaxed_in": "r²SCAN", "starting_structure": "a calculated one from the Materials Project"}, "values": {"conductivity_W_per_m_K": 5.0, "conductivity_by_axis_W_per_m_K": {"a": 4.9, "b": 5.2, "c": 4.9}, "principal_conductivities_W_per_m_K": [4.8, 5.1, 5.2], "isotopically_pure_conductivity_W_per_m_K": 5.0, "conductivity_in_100_nm_grains_W_per_m_K": 4.6, "conductivity_by_axis_within_one_100_nm_grain_W_per_m_K": {"a": 4.4, "b": 4.8, "c": 4.6}, "frequency_below_which_heat_is_carried_in_100_nm_grains_cm-1": {"50%": 152, "90%": 429}, "percent_of_heat_by_the_lowest_three_branches_in_100_nm_grains": 57, "lattice_thermal_diffusivity_mm2_per_s": 1.3, "isochoric_heat_capacity_MJ_per_m3_K": 3.9, "heat_carriers": {"median_free_path_nm": 4.3, "median_speed_km_per_s": 3.9, "median_lifetime_ps": 1.0, "percent_of_heat_capacity_that_carries_half_the_heat": 2.6}, "frequency_below_which_heat_is_carried_cm-1": {"50%": 142, "90%": 409}, "percent_of_heat_by_frequency_cm-1": {"0 to 100": 34, "100 to 200": 32, "200 to 300": 15, "300 to 400": 8, "400 to 500": 4, "500 to 600": 3, "over 600": 3}, "percent_of_heat_by_branch": {"1": 20, "2": 26, "3": 14, "4": 5, "5": 3, "6": 3, "7 to 36": 28}, "modes_that_carry_the_most_heat": [{"branch": 3, "at": "q = (1/9, 0, 0)", "equivalent_wavevectors": 2, "frequency_cm-1": 72, "speed_km_per_s": 8.9, "lifetime_ps": 4.6, "percent_of_heat": 1.7}, {"branch": 2, "at": "q = (1/9, 0, −1/9)", "equivalent_wavevectors": 2, "frequency_cm-1": 56, "speed_km_per_s": 5.7, "lifetime_ps": 12, "percent_of_heat": 1.6}, {"branch": 2, "at": "q = (0, 0, 1/9)", "equivalent_wavevectors": 2, "frequency_cm-1": 35, "speed_km_per_s": 5.2, "lifetime_ps": 13, "percent_of_heat": 1.6}, {"branch": 3, "at": "q = (0, 1/9, 0)", "equivalent_wavevectors": 2, "frequency_cm-1": 70, "speed_km_per_s": 8.9, "lifetime_ps": 4.1, "percent_of_heat": 1.5}, {"branch": 2, "at": "q = (1/9, 1/9, 0)", "equivalent_wavevectors": 4, "frequency_cm-1": 56, "speed_km_per_s": 5.0, "lifetime_ps": 7.5, "percent_of_heat": 1.5}, {"branch": 2, "at": "q = (0, 1/9, 1/9)", "equivalent_wavevectors": 4, "frequency_cm-1": 54, "speed_km_per_s": 5.1, "lifetime_ps": 6.1, "percent_of_heat": 1.2}, {"branch": 3, "at": "q = (1/9, 1/9, 0)", "equivalent_wavevectors": 4, "frequency_cm-1": 99, "speed_km_per_s": 8.4, "lifetime_ps": 1.9, "percent_of_heat": 1.1}, {"branch": 2, "at": "q = (0, 1/9, 0)", "equivalent_wavevectors": 2, "frequency_cm-1": 40, "speed_km_per_s": 5.2, "lifetime_ps": 8.8, "percent_of_heat": 1.1}], "heat_capacity_weighted_anharmonic_linewidth_percent_of_frequency": 4.2, "cubic_forces_at_classical_thermal_displacements_percent_of_harmonic": 17, "four_phonon_percent_of_heat_carrying_phonons_scattering": 9, "tunnelling_percent_of_conductivity": 22}, "ground_state": {"method": "r²SCAN", "program": "dft", "energy_above_hull_meV_per_atom": 41, "magnetic_order": "none"}, "notes_on_the_results": {"notes": ["The direction of the lowest principal value lies 37° from a.", "The conductivity would be 8% higher without four-phonon scattering, and 1% lower in the relaxation-time approximation.", "Our own correction for the longest sound waves, which phono3py's mesh samples poorly, gives 7% of the conductivity.", "Tunnelling isn't calculated again for the mean values without four-phonon scattering, with one isotope of each element and in grains, but is held at 1.1 W/(m K).", "By the fitted force constants, the lowest optical mode at Γ is 131 cm⁻¹, with 91% of its kinetic energy on O (78% on O2 and 13% on O1); and the lowest mode of the waves that double the cell, at q = (0, 0, 1/2), is 110 cm⁻¹, with 72% of its kinetic energy on Ti and 28% on O (18% on O1 and 11% on O2).", "At 600 K its phonons are strongly damped. Heat then also shifts their frequencies, which is left out, and can change the value by a third or more.", "A separate calculation of its harmonic spectrum, by frozen waves, found no imaginary mode at its own wavevectors.", "The remaining notes are on the crystal's structure and ground state.", "The crystal lies 41 meV per atom above another structure of this formula, a measured one (COD 7206075) in space group I4_1/amd.", "Another structure of this formula, a measured one (COD 9001681) in space group P4_2/mnm, lies 27 meV per atom below the crystal."]}, "run_times": {"this_property": ["Drawing of randomly displaced supercells: 2 s on 4 vCPUs (Intel Xeon).", "r²SCAN single point, 34 runs: from 6 s (60 atoms, 2×2×2 k-mesh) to 19 s (60 atoms, 12 k-points) on 16 vCPUs (AMD EPYC), summing to 6.5 min.", "r²SCAN single point, 88 runs: from 12 s (36 atoms, 2×2×2 k-mesh) to 35 s (48 atoms, 12 k-points) on 4 vCPUs (AMD EPYC), summing to 30 min.", "r²SCAN DFPT permittivity and Born charges with their ground state (12 atoms, 126 k-points, further k-points of its own for the field's response): 10 s on 16 vCPUs (AMD EPYC).", "phono3py and FourPhonon, phonon Boltzmann transport with three-phonon scattering and randomly sampled four-phonon processes, after a fit of force constants to given forces (12 atoms, 729 three-phonon q-points): 6.0 min on 16 vCPUs (Intel Xeon).", "Together these used 5.4 vCPU-hours."]}}